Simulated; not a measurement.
{"material": "amorphous La₇₄Al₁₅Zr₆Hf₅ oxide", "nominal_atomic_percent": {"Al": 5.87, "Hf": 1.96, "La": 28.96, "O": 60.86, "Zr": 2.35}, "how_its_cells_were_made": "The learned potential PET-MAD-S 1.6 cooled 6 melts of about 99 atoms (starting temperature 3500 to 4400 K) at 76 to 97 K/ps, with its pressure corrected to DFT's, to 45% of their starting temperature, and then to 300 K in a few ps. VASP, in r²SCAN+rVV10 without spin, then relaxed each glass's atoms and volume at 0 K. Springs kept the hot anions from pairing. So fast a quench leaves more disorder than a real glass has, and the composition may really crystallise or unmix.", "cell": "Number 6 of 6. One cell's values scatter about the glass's.", "atoms_in_the_cell": {"Al": 6, "Hf": 2, "La": 28, "O": 61, "Zr": 3}, "structure": {"method": "A learned potential's quench, last relaxed in r²SCAN+rVV10 by our DFT code.", "cubic_cell_side_angstrom": 11.581, "positions_angstrom": {"Al": [[11.4, 7.77, 3.18], [5.9, 4.28, 8.97], [11.31, 5.15, 10.83], [5.44, 6.58, 10.76], [6.99, 9.27, 8.14], [1.22, 5.39, 8.47]], "Hf": [[3.18, 2.84, 3.1], [0.2, 8.3, 8.47]], "La": [[8.82, 8.86, 5.5], [5.48, 4.91, 1.87], [3.3, 3.67, 6.58], [0.4, 4.76, 2.32], [10.72, 5.3, 6.02], [5.69, 1.45, 0.78], [11.39, 8.8, 0.32], [11.55, 1.22, 0.57], [2.76, 7.03, 4.47], [8.53, 3.06, 3.06], [0.11, 1.61, 4.28], [0.35, 2.19, 8.5], [8.77, 10.94, 2.52], [2.68, 10.59, 2.61], [5.93, 9.68, 11.29], [3.8, 7.27, 8.13], [9.09, 10.88, 9.99], [8.81, 6.69, 9.09], [8.38, 7.04, 1.96], [2.9, 3.64, 10.76], [2.36, 10.88, 10.1], [2.79, 7.43, 0.48], [8.76, 3.21, 10.81], [6.32, 5.86, 5.18], [5.84, 1.24, 4.53], [9.23, 0.63, 6.69], [5.27, 1.04, 8.57], [2.07, 11.34, 6.43]], "O": [[1.3, 11.16, 4.29], [5.71, 3.7, 7.29], [0.72, 4.1, 9.74], [7.87, 2.41, 5.33], [1.34, 2.39, 2.29], [4.09, 6.02, 6.06], [7.54, 5.19, 3.14], [1.39, 10.63, 0.59], [1.4, 8.3, 2.5], [6.41, 8.25, 6.8], [5.73, 6.0, 9.15], [11.56, 0.96, 6.53], [2.62, 4.88, 3.14], [0.31, 6.6, 4.38], [7.69, 4.3, 9.07], [5.58, 10.28, 8.27], [9.99, 8.78, 3.36], [4.17, 5.65, 11.58], [4.39, 9.22, 1.53], [10.72, 6.83, 1.82], [1.51, 6.99, 7.56], [4.89, 6.86, 3.25], [4.15, 0.95, 2.83], [5.18, 3.06, 10.0], [3.3, 9.19, 6.83], [6.37, 10.26, 4.53], [7.22, 3.3, 0.94], [10.24, 7.72, 7.14], [7.3, 7.72, 4.07], [1.53, 8.45, 10.22], [7.45, 8.63, 9.69], [4.6, 0.19, 6.25], [10.29, 8.71, 9.86], [6.66, 6.66, 0.39], [8.29, 5.4, 6.46], [0.98, 4.29, 7.04], [2.98, 5.07, 8.76], [9.53, 5.55, 10.9], [8.39, 10.17, 7.56], [10.61, 3.86, 4.11], [4.04, 3.13, 1.21], [10.1, 1.34, 2.49], [7.14, 1.08, 2.66], [7.32, 0.09, 11.17], [10.21, 1.35, 10.05], [4.49, 0.0, 10.73], [7.51, 1.57, 8.08], [9.26, 11.08, 4.83], [2.41, 2.28, 4.92], [4.46, 8.03, 10.42], [9.87, 3.18, 7.4], [10.1, 10.65, 0.51], [11.35, 6.26, 9.23], [2.84, 1.66, 7.95], [10.85, 3.66, 0.44], [7.18, 9.23, 1.74], [1.15, 5.76, 0.2], [1.62, 1.47, 10.53], [3.99, 9.22, 4.31], [5.0, 3.49, 4.01], [0.79, 10.24, 8.22]], "Zr": [[5.05, 9.83, 6.12], [5.69, 8.77, 3.14], [7.93, 3.45, 7.14]]}}, "density": {"method": "The volume that VASP's r²SCAN+rVV10 gave after the learned potential's quench.", "known_error": "It was 4% from the measured density (root mean square) in 45 oxide glasses and dense films.", "g_per_cm3": 6.05}, "thermal_conductivity": {"method": "Calculated by the harmonic theory of Allen and Feldman, in r²SCAN+rVV10 without spin, by our plane-wave PAW DFT code. That relaxed the cell's atoms again at its volume, to 0.003 eV/Å, and found its force constants by perturbation theory, at 500 eV and Γ. They were interpolated to 4×4×4 wavevectors, with the long-ranged forces of the Born charges. A mode's diffusivity sums its couplings to the others by the heat flux, and we gave that sum's delta function a Gaussian's standard deviation of 0.91 meV, which is four spacings of the lower half of the modes. The modes have Bose–Einstein statistics, and the structure is frozen at every temperature. Anharmonicity, the long free paths of sound waves, any electrons' heat and a film's interfaces are left out.", "known_error": "It usually reads low, and it failed its check on films. For about 55 bulk oxide glasses at room temperature, it gave a median 0.8 of the measured value, and 0.65 to 1.1 for eight in ten. About a quarter of those were measured as diffusivities, which we multiplied by our own heat capacities. For 19 oxide and nitride films the median was 0.8 too, but that range was 0.5 to 1.6, and it predicted the changes between one laboratory's films no better than assuming none. In–Zn and In–Ga–Zn oxides read 0.45 to 0.75, and no oxide of Hf or Zr could be checked. Other temperatures are nearly unchecked, and the cold values can be much lower still, as Si₃N₄'s was at 100 K.", "cautions": ["Some of these results are doubtful; see the notes after them."], "at_300_k_w_per_m_k": 0.72, "along_x_y_and_z_at_300_k_w_per_m_k": [0.759, 0.692, 0.71], "by_temperature_w_per_m_k": {"100 K": 0.403, "150 K": 0.536, "200 K": 0.624, "250 K": 0.682, "300 K": 0.72, "400 K": 0.766, "500 K": 0.79, "600 K": 0.804}, "notes_on_the_results": {"cautions": ["In this cell, the Bragg reflections are near or over our limit for a glass, so there may be some crystalline order."]}}, "dielectric_response": {"method": "Perturbation theory in r²SCAN+rVV10 by our DFT code, on a shifted 2×2×2 mesh, with the ions' part from the harmonic modes at Γ. One soft mode can dominate that part in a cell.", "known_error": "These weren't themselves checked against measurements. In 356 oxide cells both constants were a median 2% above those of a method in VASP, whose static constant erred by about 25% against measured oxides. That one was 1.6 to 1.8 times too high for five of nine films with much La or Zr, and only 0.4 to 0.6 of the four highest measured constants, those of Nb₂O₅, SrTa₂O₆, LaLuO₃ and a bismuth borate.", "electronic_dielectric_constant": 4.12, "static_dielectric_constant": 23.0, "mean_born_charges_e": {"Al": 2.64, "Hf": 4.83, "La": 4.09, "O": -2.52, "Zr": 4.62}}, "run_times": ["r²SCAN+rVV10 relaxation, perturbation theory with a field and Allen–Feldman sums in our DFT code (100 atoms): 797 s on 16 vCPUs (AMD EPYC)."]}